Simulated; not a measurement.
{"formula": "Mg3WN3", "space_group": "Cmcm", "property": "optical response and colour of a metal", "method": {"name": "r²SCAN", "program": "dft", "known_error": "In our tests on 21 metals, its reflectance near 633 nm missed the measured one by 4 percentage points in the median, but by 19 to 28 in copper, TiN and AuAl₂, and in an earlier test by 38 in VN."}, "notes": ["The spectrum is that of independent particles, without local fields or spin–orbit coupling. The free electrons' damping isn't calculated, but taken as 0.1 eV. The transitions between bands are smeared by 0.1 eV, and their lifetimes, which would smooth peaks and dips, are left out.", "A reflectance is a flat surface's at normal incidence, and the colour is that of its mirror reflection in daylight. They and ε are means over polarisations. The film is free-standing and has that mean ε, and the sunlight is AM1.5G. The sphere is far smaller than the wavelength, and a value for a range is a mean over photon energy. The dip is the lowest clear local minimum from 390 to 750 nm, and its place is only rough.", "The lowest plasmon is taken as the first energy at which ε₁ rises through zero with an ε₂ under 2, or under 5 if that zero is sharp. The strongest peak of energy loss can lie far higher. Over 8 eV ε₁ often grazes zero, so the plasmon can be many eV wide, and another zero could have counted. Its energy hasn't been tested against measurement."], "caution": "Some of these results are doubtful; see the notes after them.", "values": {"unscreened_plasma_energy_of_free_electrons_eV": 2.5, "least_unscreened_plasma_energy_over_polarisations_eV": 0.35, "polarisation_of_plasmon_and_onset": "along c", "lowest_plasmon_eV": 15.04, "interband_onset_eV": 0.72, "reflectance_percent": {"450 nm": 36, "550 nm": 34, "633 nm": 30, "650 nm": 29}, "permittivity_at_633_nm": {"ε1": 8.7, "ε2": 6.4}, "dip_in_reflectance": {"wavelength_nm": 670, "reflectance_percent": 28}, "interband_ε2": {"0.5 eV": 0.22, "0.75 eV": 1.6, "1 eV": 4.5, "1.25 eV": 5.5, "1.5 eV": 6.8, "2 eV": 7.0, "3 eV": 7.1, "5 eV": 6.1}, "colour_CIELAB": {"L*": 65, "a*": 0, "b*": -2, "C*": 2}, "sunlight_absorbed_by_an_opaque_piece_percent": 64, "daylight_through_a_10_nm_film_percent": 48, "width_of_hyperbolic_range_eV": 0.75, "absorption_of_a_small_sphere_in_water_um2_per_um3": {"400 to 700 nm": 13, "700 to 1350 nm": 7.7}, "mean_interband_ε2_from_800_to_2500_nm": 3.9}, "structure": {"cell": {"a": 8.422, "b": 8.61, "c": 4.433}, "sites": [["Mg", "4c", 0, 0.1101, 0.25], ["Mg", "8g", 0.2496, 0.3731, 0.25], ["W", "4c", 0, 0.6295, 0.25], ["N", "4c", 0, 0.8576, 0.25], ["N", "8g", 0.2314, 0.6203, 0.25]], "relaxed_in": "r²SCAN", "starting_structure": "a guess, made by putting other elements into a known structure and scaling its cell"}, "ground_state": {"method": "r²SCAN", "program": "dft", "energy_above_hull_meV_per_atom": 189, "magnetic_order": "none"}, "notes_on_the_results": {"notes": ["The free electrons' plasma energy is 2.50 eV (0.3 along a, 0.4 along b and 4.3 along c). The plasmon is given for light polarised along c, where the crystal conducts best. That polarisation's ε₁ first rises through zero at 1.21 eV, but with an ε₂ of 4.9 that is too damped to count as a plasmon. With such a loss a zero counts only if its width is under a fifth of its energy, and this one's width is 0.39 eV. The lowest zero that is sharp, or has little loss, is the plasmon at 15.04 eV.", "Up to 8 eV, the mean ε₂ of the transitions between bands has local peaks of 6.9 at 1.6 eV, 8.4 at 2.2 eV and 8.4 at 4.4 eV. For light polarised along c, the ε₂ of the transitions between bands first reaches 1 at 0.72 eV. A clear window, in which it stays under 1 just above the plasmon, is looked for only where the plasmon lies under 5 eV.", "At 633 nm, by axis, ε is 7.7 + 1.9i along a, 12 + 11i along b and 6.3 + 6.2i along c. Depending on the polarisation, it reflects 23% along a, 40% along b and 28% along c, a contrast of 17 points.", "Between 0.5 and 5 eV, a small sphere of it in water absorbs with its most prominent peak at 3.81 eV, where its cross-section for each volume is 37 μm² per μm³ and ε is −0.58 + 3.5i for the polarisation that absorbs most. The sphere's plasmon needs ε₁ near −3.5 and a small ε₂.", "From 0.3 eV, the lowest energy that is looked at, to 1.05 eV the crystal is hyperbolic: ε₁ is negative for one polarisation and positive for another, and in both larger in size than ε₂. The loss matters least at 0.60 eV, where ε is 12 + 0.43i along a, 15 + 0.72i along b and −38 + 8.5i along c. Its upper end is set by the negative ε₁, and just beyond it ε is −4.5 + 4.6i along c.", "Its free electrons move almost only along one direction. Such a metal often opens a gap by a Peierls distortion, which needs a larger cell or less symmetry than the relaxation allows.", "The remaining notes are on the crystal's structure and ground state.", "The crystal's relaxation moved far from the starting structure.", "The ground state's bands, in r²SCAN, touch or overlap only slightly, and that functional can close a real gap."]}, "run_times": {"this_property": ["r²SCAN single point with independent-particle optics (14 atoms, 350 k-points, 63 empty bands): 35 min on 4 vCPUs (AMD EPYC)."]}}